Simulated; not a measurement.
{"formula": "CdSb", "space_group": "Pbca", "property": "the electronic and static permittivities, Born charges and optical vibrations at Γ", "method": {"name": "the dielectric response, starting from the crystal as relaxed in HSE06", "program": "our DFT code", "as_run": ["Our DFT code calculated the response to a field and the vibrations at Γ by perturbation theory in HSE06, for the relaxed crystal. The force constants come from a coarser k-mesh than usual, and are corrected by the change that r²SCAN shows between the two."], "in_general": "Perturbation theory gives the electronic permittivity and, except in most magnets, the Born charges. Where it can't take the ground state's functional, another stands in. Harmonic vibrations give the ions' part. Against measurements, r²SCAN's electronic permittivity was typically 5% off (HSE06's 2%), at worst 31% high or 66% low, and the top frequency 3%. Across 120 crystals, r²SCAN's static permittivity was typically 4% off below 20, and 21% above. Our DFT code gives the electrons' response and force constants. A repeat uses VASP. Our own scripts take slopes where runs give only forces or Berry phases, impose symmetry and sum rules, find the modes, and apply Gonze and Lee's formulas."}, "notes": ["Our DFT code calculated the response to a field and the vibrations at Γ by perturbation theory in HSE06, for the relaxed crystal. The force constants come from a coarser k-mesh than usual, and are corrected by the change that r²SCAN shows between the two."], "caution": "Some of these results are doubtful; see the notes after them.", "values": {"electronic_permittivity": null, "static_permittivity": null, "refractive_index": null, "birefringence": null, "lowest_optical_vibration_at_Γ_in_cm⁻¹": null, "highest_vibration_at_Γ_without_the_longitudinal_shift_in_cm⁻¹": null, "highest_vibration_at_Γ_with_the_longitudinal_shift_in_cm⁻¹": null}, "structure": {"cell": {"a": 6.523, "b": 8.337, "c": 8.647}, "sites": [["Cd", "8c", 0.0467, 0.1217, 0.1338], ["Sb", "8c", 0.1386, 0.5728, 0.897]], "relaxed_in": "HSE06", "starting_structure": "a measured one from the Crystallography Open Database"}, "notes_on_the_results": {"notes": ["This tool's values are printed only as calculated, and are too unsure to count as results. The response to a field didn't converge with the k-points of our usual mesh, and no finer one was run.", "Electronic permittivity ε∞, with the ions held: 16.20 along a, 14.41 along b and 14.83 along c, with a mean of 15.15. Well below the gap and above the vibrations, the mean gives a refractive index of 3.892, and the birefringence is 0.229.", "Born charges in e, as means over directions: Cd +2.36 (principal values +1.72, +2.60 and +2.75), Sb −2.36 (principal values −3.14, −2.80 and −1.13).", "Static permittivity, with the ions free and the cell held: 24.7 along a, 24.4 along b and 22.9 along c, with a mean of 24.0. Of the 8.85 that the ions add to the mean, 2.14 comes from the vibration at 29 cm⁻¹ (kinetic energy 83% Cd and 17% Sb), 1.25 from that at 53 cm⁻¹ (64% Sb and 36% Cd) and 0.95 from that at 157 cm⁻¹ (53% Cd and 47% Sb). The polar vibrations' mean frequency, weighted by what each adds and taken over inverse squares, is 49 cm⁻¹.", "Optical vibrations at Γ, without the longitudinal shift, run from 29 to 176 cm⁻¹, and number 45. The lowest one's kinetic energy is 83% Cd and 17% Sb, and the highest one's 91% Sb. With the field that a long polar wave brings, the polar vibrations reach 173 cm⁻¹ at most, so the highest frequency is still the 176 of one that isn't polar."], "on_the_method": {"caveats": ["This tool's values are printed only as calculated, and are too unsure to count as results."]}}, "run_times": {"this_calculation": ["Our DFT code, HSE06 DFPT Γ-point phonons with their ground state (16 atoms, 12 k-points): 12 min on 32 vCPUs (Intel Xeon).", "Our DFT code, r²SCAN DFPT Γ-point phonons with their ground state, 2 runs (16 atoms): 2.2 min (12 k-points) and 15 min (72 k-points) on 16 vCPUs.", "Our DFT code, HSE06 DFPT permittivity and Born charges with their ground state (16 atoms, 16 k-points): 35 min on 32 vCPUs (AMD EPYC).", "Together these used 30 vCPU-hours."]}}